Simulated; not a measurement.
{"material": "amorphous ZrSiO₄", "defect": "interstitial Ag", "method": "These results are calculated by density functional theory, in the hybrid HSE06 unless a key names another functional. The film is modelled by 6 periodic cells, with no surface, which were chosen from 8 for a low energy, a wide gap and few dangling bonds. First the learned potential PET-MAD-S 1.6 quenched them from the melt at about 70 K/ps, with springs to keep hot anions from pairing. r²SCAN then aged each by keeping whichever of over 100 local disturbances lowered it, and r²SCAN+rVV10 relaxed it to zero stress. Plain r²SCAN then relaxed its atoms once more. Each site is a random hollow of a cell. The film only relaxes about the defect, and isn't melted or annealed with it, so an impurity that was there during growth may be bonded otherwise. The search can move the defect by a bond or more, and to another place at each charge. Our plane-wave PAW DFT code relaxed each charge at fixed volume and spin, first in r²SCAN (500 eV) from distorted starts and from the neighbouring charges' structures, and then in HSE06 (450 eV) from the best of those, and at some sites also from the bond that two holes make in the cell with nothing added, at Γ. Spin–orbit coupling and zero-point motion are left out. Charged cells have Kumagai and Oba's correction, and vertical levels that of Gake et al., both in our own code, with the film's dielectric constants from perturbation theory in r²SCAN, at Γ in one to three of its cells. A carrier that is trapped away from the defect gets a point charge of its own, even in a neutral cell. Where such a neutral has one pair and no spin, the defect's point charge is shifted by the dipole of the ions' moves. With a distant carrier the correction is rough, and can be off by more than the error stated below.", "known_error": "In our tests, mostly on vacancies, H and main-group guests in oxides and nitrides, a site's thermodynamic level in HSE06 moved by 0.05 eV in VASP at the same structures (root mean square), by 0.2 in a cell four times as large, and by 0.2 with 60% more starts, which moved a mean of six sites by 0.1. Most hardly moved, and a few by 1 eV or more. Those starts moved HSE06's vertical levels by 0.4 eV, and formation energies in both HSE06 and r²SCAN by 0.2, apart from two sites in Si₃N₄. Where we compared them, HSE06's gaps of such cells lay from about 1.5 eV under measured ones (SiO₂ and AlN) to about 1 over (Nb₂O₅), so whether a level near an edge is in a real film's gap isn't settled.", "check_against_measurements": "In HSE06, eleven vertical levels in amorphous oxides were 0.9 eV from measured absorption, photoemission and detrapping energies (root mean square), which misses our bar of 0.6, though an absorption also has the attraction that these leave out. The error in a change was 1.2 eV, against 2.1 for predicting none. HSE06's thermodynamic levels in two silicate glasses failed against redox potentials in melts: under 80% of pairs were in order, and changes were worse than predicting none. A melt compensates each charge and these cells don't, and the errors follow the defect's charge, by about 1 eV for each unit.", "definitions": "A level is the Fermi level at which two relaxed charges are equal in energy, whatever barrier lies between them. A vertical level keeps the atoms of its first charge, and has no attraction between electron and hole. Each method's edges are its own highest filled and lowest empty levels of the same cell with nothing added. They can be tail states, and they and the film's own traps can lie on the miscoordinated atoms that a fast quench leaves. U is the level at which a charge gains an electron less that at which it loses one. It is given only at sites where every carrier is on or beside the defect, and the spin on the Ag changes in both steps with no bond between anions made or broken, so its mean needn't be the difference of the mean levels. A carrier counts as spread if under about half of it lies in a sphere of 15 atoms' volume. So small a cell can't hold a shallow, hydrogen-like state. A state with no unpaired electron is spin-restricted. Each method has its own state of each charge, which is the lowest that it found before any correction, except that one with a spread carrier has to be 0.7 eV lower to count, and one with a carrier trapped elsewhere 0.5 eV. Charges that weren't tried can be lower, as the film itself can trap further carriers. A bond is any contact within 0.45 Å of the covalent radii's sum that no third atom bridges at over 80°. But two cations, or two anions, that have two N or O neighbours in common count as bonded only if they share a filled orbital near the gap. Formation energies have the Fermi level at the method's own valence edge, and exchange atoms with fcc Ag. They leave out what the glass itself gained, where undoing the defect shows a gain. If the Ag held all the change, its formal valence would be the charge.", "charges_tried": ["+3", "+2", "+1", "0", "−1"], "sites": 6, "levels": [{"charges": "+3/+2", "above_valence_edge_in_hse06_ev": null, "below_conduction_edge_in_hse06_ev": null, "above_valence_edge_by_site_in_hse06_ev": [1.1, 1.36, 0.15, 0.7, 0.46, null], "above_valence_edge_where_all_carriers_are_on_or_beside_the_defect_in_hse06_ev": {"mean": 0.31, "standard_deviation": 0.22, "sites": 2}, "above_valence_edge_in_r2scan_ev": null, "notes_on_hse06": ["At 3 of the 6 sites a carrier lies mainly on the film's atoms beyond the defect's first neighbours at charge +3, in a trap that the film has anyway or that the defect made.", "At 1 of the 6 sites there is no value, as our model of point charges can't reliably place the carriers of charge +3."]}, {"charges": "+2/+1", "above_valence_edge_in_hse06_ev": {"mean": 0.57, "standard_deviation": 0.13, "sites": 6}, "below_conduction_edge_in_hse06_ev": {"mean": 4.99, "standard_deviation": 0.16, "sites": 6}, "above_valence_edge_by_site_in_hse06_ev": [0.37, 0.64, 0.71, 0.45, 0.63, 0.64], "above_valence_edge_where_all_carriers_are_on_or_beside_the_defect_in_hse06_ev": {"mean": 0.56, "standard_deviation": 0.14, "sites": 5}, "above_valence_edge_in_r2scan_ev": {"mean": 0.05, "standard_deviation": 0.12, "sites": 6}, "notes_on_hse06": ["At 1 of the 6 sites a carrier lies mainly on the film's atoms beyond the defect's first neighbours at charge +2, in a trap that the film has anyway or that the defect made."]}, {"charges": "+1/0", "above_valence_edge_in_hse06_ev": {"mean": 4.68, "standard_deviation": 0.43, "sites": 6}, "below_conduction_edge_in_hse06_ev": {"mean": 0.89, "standard_deviation": 0.46, "sites": 6}, "above_valence_edge_by_site_in_hse06_ev": [5.21, 4.96, 4.28, 4.58, 4.92, 4.1], "above_valence_edge_where_all_carriers_are_on_or_beside_the_defect_in_hse06_ev": {"mean": 4.69, "standard_deviation": 0.48, "sites": 5}, "above_valence_edge_in_r2scan_ev": {"mean": 3.78, "standard_deviation": 0.46, "sites": 6}, "notes_on_hse06": ["At 1 of the 6 sites a carrier lies mainly on the film's atoms beyond the defect's first neighbours at charge 0, in a trap that the film has anyway or that the defect made."]}, {"charges": "0/−1", "above_valence_edge_in_hse06_ev": {"mean": 4.61, "standard_deviation": 0.49, "sites": 6}, "below_conduction_edge_in_hse06_ev": {"mean": 0.95, "standard_deviation": 0.56, "sites": 6}, "above_valence_edge_by_site_in_hse06_ev": [5.03, 4.55, 3.93, 5.18, 4.79, 4.18], "above_valence_edge_where_all_carriers_are_on_or_beside_the_defect_in_hse06_ev": {"mean": 4.5, "standard_deviation": 0.45, "sites": 5}, "above_valence_edge_in_r2scan_ev": {"mean": 3.7, "standard_deviation": 0.46, "sites": 6}, "notes_on_hse06": ["At 1 of the 6 sites a carrier lies mainly on the film's atoms beyond the defect's first neighbours at charge 0 and −1, in a trap that the film has anyway or that the defect made."]}, {"charges": "+3/+1", "above_valence_edge_in_hse06_ev": null, "below_conduction_edge_in_hse06_ev": null, "above_valence_edge_by_site_in_hse06_ev": [0.74, 1.0, 0.43, 0.58, 0.55, null], "above_valence_edge_where_all_carriers_are_on_or_beside_the_defect_in_hse06_ev": {"mean": 0.49, "standard_deviation": 0.08, "sites": 2}, "above_valence_edge_in_r2scan_ev": null, "notes_on_hse06": ["At 3 of the 6 sites a carrier lies mainly on the film's atoms beyond the defect's first neighbours at charge +3, in a trap that the film has anyway or that the defect made.", "At 1 of the 6 sites there is no value, as our model of point charges can't reliably place the carriers of charge +3."]}, {"charges": "+1/−1", "above_valence_edge_in_hse06_ev": {"mean": 4.64, "standard_deviation": 0.42, "sites": 6}, "below_conduction_edge_in_hse06_ev": {"mean": 0.92, "standard_deviation": 0.48, "sites": 6}, "above_valence_edge_by_site_in_hse06_ev": [5.12, 4.75, 4.11, 4.88, 4.86, 4.14], "above_valence_edge_where_all_carriers_are_on_or_beside_the_defect_in_hse06_ev": {"mean": 4.6, "standard_deviation": 0.45, "sites": 5}, "above_valence_edge_in_r2scan_ev": {"mean": 3.74, "standard_deviation": 0.41, "sites": 6}, "notes_on_hse06": ["At 1 of the 6 sites a carrier lies mainly on the film's atoms beyond the defect's first neighbours at charge −1, in a trap that the film has anyway or that the defect made."]}], "vertical_levels": [{"from_charge": "+3", "to_charge": "+2", "above_valence_edge_in_hse06_ev": {"mean": 3.37, "standard_deviation": 1.7, "sites": 2}, "below_conduction_edge_in_hse06_ev": {"mean": 2.25, "standard_deviation": 1.71, "sites": 2}, "above_valence_edge_by_site_in_hse06_ev": [null, null, 4.57, null, 2.17, null], "notes_on_hse06": ["At 4 of the 6 sites there is no value, as a carrier lay away from the defect, the orbital nearest the gap wasn't the defect's, the changed state wasn't found on it, a calculation failed, or a relaxed state is in doubt. Any mean leaves such sites out."]}, {"from_charge": "+2", "to_charge": "+1", "above_valence_edge_in_hse06_ev": {"mean": 1.84, "standard_deviation": 0.21, "sites": 5}, "below_conduction_edge_in_hse06_ev": {"mean": 3.71, "standard_deviation": 0.2, "sites": 5}, "above_valence_edge_by_site_in_hse06_ev": [1.6, 1.9, 2.07, 1.64, 1.97, null], "notes_on_hse06": ["At 1 of the 6 sites there is no value, as a carrier lay away from the defect, the orbital nearest the gap wasn't the defect's, the changed state wasn't found on it, or a calculation failed. Any mean leaves such sites out."]}, {"from_charge": "+1", "to_charge": "+2", "above_valence_edge_in_hse06_ev": {"mean": -0.46, "standard_deviation": 0.05, "sites": 4}, "below_conduction_edge_in_hse06_ev": {"mean": 5.98, "standard_deviation": 0.12, "sites": 4}, "above_valence_edge_by_site_in_hse06_ev": [null, -0.41, -0.45, -0.52, -0.47, null], "notes_on_hse06": ["At 2 of the 6 sites there is no value, as a carrier lay away from the defect, the orbital nearest the gap wasn't the defect's, the changed state wasn't found on it, or a calculation failed. Any mean leaves such sites out.", "At 4 of the 6 sites it lies within the valence band."]}, {"from_charge": "+1", "to_charge": "0", "above_valence_edge_in_hse06_ev": {"mean": 5.6, "sites": 1}, "below_conduction_edge_in_hse06_ev": {"mean": 0.07, "sites": 1}, "above_valence_edge_by_site_in_hse06_ev": [null, null, null, null, null, 5.6], "notes_on_hse06": ["At 5 of the 6 sites there is no value, as a carrier lay away from the defect, the orbital nearest the gap wasn't the defect's, the changed state wasn't found on it, or a calculation failed. Any mean leaves such sites out."]}, {"from_charge": "0", "to_charge": "+1", "above_valence_edge_in_hse06_ev": {"mean": 2.96, "standard_deviation": 0.54, "sites": 5}, "below_conduction_edge_in_hse06_ev": {"mean": 2.65, "standard_deviation": 0.53, "sites": 5}, "above_valence_edge_by_site_in_hse06_ev": [3.79, 2.74, 2.73, null, 3.16, 2.38], "notes_on_hse06": ["At 1 of the 6 sites there is no value, as a carrier lay away from the defect, the orbital nearest the gap wasn't the defect's, the changed state wasn't found on it, or a calculation failed. Any mean leaves such sites out."]}, {"from_charge": "0", "to_charge": "−1", "above_valence_edge_in_hse06_ev": {"mean": 5.39, "standard_deviation": 0.31, "sites": 4}, "below_conduction_edge_in_hse06_ev": {"mean": 0.21, "standard_deviation": 0.34, "sites": 4}, "above_valence_edge_by_site_in_hse06_ev": [null, 5.57, 5.0, null, 5.69, 5.3], "notes_on_hse06": ["At 2 of the 6 sites there is no value, as a carrier lay away from the defect, the orbital nearest the gap wasn't the defect's, the changed state wasn't found on it, or a calculation failed. Any mean leaves such sites out.", "At 2 of the 6 sites it lies within the conduction band."]}, {"from_charge": "−1", "to_charge": "0", "above_valence_edge_in_hse06_ev": {"mean": 3.01, "standard_deviation": 1.09, "sites": 5}, "below_conduction_edge_in_hse06_ev": {"mean": 2.6, "standard_deviation": 1.11, "sites": 5}, "above_valence_edge_by_site_in_hse06_ev": [3.88, 3.31, 2.87, null, 3.8, 1.21], "notes_on_hse06": ["At 1 of the 6 sites there is no value, as a carrier lay away from the defect, the orbital nearest the gap wasn't the defect's, the changed state wasn't found on it, or a calculation failed. Any mean leaves such sites out."]}], "u_by_charge_in_hse06_ev": {"+2": {"mean": 0.17, "sites": 1}, "+1": {"mean": 4.26, "standard_deviation": 0.52, "sites": 4}, "0": {"mean": -0.19, "standard_deviation": 0.19, "sites": 5}}, "states_in_hse06": [{"charge": "+3", "sites_by_where_its_carriers_lie": {"some trapped elsewhere in the film": 4, "on or beside the defect": 2}, "sites_where_it_is_the_lowest_of_the_charges_tried_somewhere_in_the_gap": 5, "sites_where_the_lowest_charge_is_unknown_as_one_has_no_energy": 1, "sites_by_unpaired_electrons": {"0": 6}, "sites_with_a_new_bond_between_anions": {"O–O": 5}, "the_guests_spin_and_bonds_are_of": "the 2 of these sites with no carrier elsewhere", "bonds_of_the_added_Ag": {"O": {"mean_number": 4.0, "mean_length_angstrom": 2.23}, "Zr": {"mean_number": 0.5, "mean_length_angstrom": 3.0}}, "formation_energy_in_r2scan_ev": null}, {"charge": "+2", "sites_by_where_its_carriers_lie": {"on or beside the defect": 5, "some trapped elsewhere in the film": 1}, "sites_where_it_is_the_lowest_of_the_charges_tried_somewhere_in_the_gap": 2, "sites_where_the_lowest_charge_is_unknown_as_one_has_no_energy": 1, "sites_by_unpaired_electrons": {"1": 6}, "sites_by_element_with_most_spin": {"Ag": 5, "O": 1}, "the_guests_spin_and_bonds_are_of": "the 5 of these sites with no carrier elsewhere", "spin_on_the_added_Ag_where_the_state_has_unpaired_electrons": {"mean": 0.48, "standard_deviation": 0.04, "sites": 5}, "bonds_of_the_added_Ag": {"O": {"mean_number": 3.6, "mean_length_angstrom": 2.24}}, "formation_energy_in_r2scan_ev": {"mean": -1.68, "standard_deviation": 0.34, "sites": 6}}, {"charge": "+1", "sites_by_where_its_carriers_lie": {"on or beside the defect": 6}, "sites_where_it_is_the_lowest_of_the_charges_tried_somewhere_in_the_gap": 5, "sites_where_the_lowest_charge_is_unknown_as_one_has_no_energy": 1, "sites_by_unpaired_electrons": {"0": 6}, "bonds_of_the_added_Ag": {"O": {"mean_number": 2.7, "mean_length_angstrom": 2.35}}, "formation_energy_in_r2scan_ev": {"mean": -1.63, "standard_deviation": 0.34, "sites": 6}}, {"charge": "0", "sites_by_where_its_carriers_lie": {"on or beside the defect": 5, "some trapped elsewhere in the film": 1}, "sites_where_it_is_the_lowest_of_the_charges_tried_somewhere_in_the_gap": 1, "sites_where_the_lowest_charge_is_unknown_as_one_has_no_energy": 1, "sites_by_unpaired_electrons": {"1": 6}, "sites_by_element_with_most_spin": {"Ag": 4, "Zr": 2}, "the_guests_spin_and_bonds_are_of": "the 5 of these sites with no carrier elsewhere", "spin_on_the_added_Ag_where_the_state_has_unpaired_electrons": {"mean": 0.42, "standard_deviation": 0.13, "sites": 5}, "bonds_of_the_added_Ag": {"O": {"mean_number": 1.2, "mean_length_angstrom": 2.51}, "Zr": {"mean_number": 1.2, "mean_length_angstrom": 3.08}}, "formation_energy_in_r2scan_ev": {"mean": 2.15, "standard_deviation": 0.32, "sites": 6}}, {"charge": "−1", "sites_by_where_its_carriers_lie": {"on or beside the defect": 5, "some trapped elsewhere in the film": 1}, "sites_where_it_is_the_lowest_of_the_charges_tried_somewhere_in_the_gap": 5, "sites_where_the_lowest_charge_is_unknown_as_one_has_no_energy": 1, "sites_by_unpaired_electrons": {"0": 6}, "the_guests_spin_and_bonds_are_of": "the 5 of these sites with no carrier elsewhere", "bonds_of_the_added_Ag": {"Zr": {"mean_number": 1.4, "mean_length_angstrom": 2.92}, "O": {"mean_number": 0.6, "mean_length_angstrom": 2.43}, "Si": {"mean_number": 0.2, "mean_length_angstrom": 2.37}}, "formation_energy_in_r2scan_ev": {"mean": 5.85, "standard_deviation": 0.54, "sites": 6}}], "film": {"cells": 6, "atoms_in_a_cell": {"O": 72, "Si": 18, "Zr": 18}, "atoms_of_all_its_cells_by_number_of_bonds_in_r2scan": {"O": {"2": 202, "3": 216, "4": 14}, "Si": {"4": 105, "5": 3}, "Zr": {"5": 14, "6": 57, "7": 35, "8": 2}}, "density_in_r2scan_rvv10_g_per_cm3": 3.78, "static_dielectric_constant_in_r2scan": 10.42, "electronic_dielectric_constant_in_r2scan": 3.32, "gap_in_hse06_ev": 5.57, "gap_in_r2scan_ev": 4.33, "cells_found_to_trap_one_hole_stably_with_nothing_added_in_hse06": "6 of 6", "level_of_that_hole_above_valence_edge_in_hse06_ev": {"mean": 0.85, "standard_deviation": 0.1, "sites": 6}, "cells_found_to_trap_one_electron_stably_with_nothing_added_in_hse06": "6 of 6", "level_of_that_electron_above_valence_edge_in_hse06_ev": {"mean": 5.01, "standard_deviation": 0.16, "sites": 6}}, "run_times": ["a batch of r²SCAN relaxations in our DFT code, 232 runs (108 to 109 atoms): 12 to 586 s each on 16 vCPUs (AMD EPYC, Intel Xeon).", "a batch of HSE06 relaxations in our DFT code, 58 runs (108 to 109 atoms): 34 to 641 s each on 16 vCPUs (AMD EPYC, Intel Xeon).", "a batch of HSE06 single points in our DFT code, 6 runs (109 atoms): 122 to 369 s each on 16 vCPUs (AMD EPYC).", "a further HSE06 relaxation in our DFT code, 10 runs (109 atoms): 55 to 384 s each on 16 vCPUs (Intel Xeon).", "a further r²SCAN relaxation in our DFT code, 4 runs (109 atoms): 25 to 66 s each on 16 vCPUs (Intel Xeon).", "a further HSE06 relaxation in our DFT code, 2 runs (109 atoms): 417 to 971 s each on 8 vCPUs (Intel Xeon).", "a further r²SCAN relaxation in our DFT code, 2 runs (109 atoms): 82 to 101 s each on 5 vCPUs (Intel Xeon).", "a further r²SCAN relaxation in our DFT code (109 atoms): 46 s on 6 vCPUs (Intel Xeon).", "a further HSE06 single point in our DFT code, 3 runs (109 atoms): 152 to 307 s each on 8 vCPUs (Intel Xeon)."]}